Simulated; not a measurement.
{"formula": "W3NiRh4", "space_group": "I4/mmm", "property": "Bader charges", "method": {"name": "r²SCAN, with Bader's analysis of the density", "program": "our DFT code", "known_error": "In our tests on over 100 crystals, our DFT code's and VASP's mean charges of an element differed by 0.01 e in the median, and by about 0.3 e at most, in perchlorates, where our DFT code's match a calculation with all the electrons."}, "notes": ["Sites are numbered by element in the order of the structure's list, and are given only where an element's atoms differ by 0.05 e or more.", "A Bader charge is not an oxidation state: in a salt it's usually smaller, and in an alloy it also counts how the atoms share the space.", "Our own script averages the atoms' charges, and gives any maximum of the density on a bond between two like atoms of a non-metal or metalloid to those atoms.", "Electrons between the atoms, as in an electride, count as an atom's unless the density has a maximum there.", "The values leave out spin–orbit coupling."], "values": {"mean_charges_e": {"W": 0.81, "Ni": -0.06, "Rh": -0.59}, "charges_of_unlike_sites_e": {"W1": 1.01, "W2": 0.7}, "mean_basin_volumes_Å3": {"W": 13.7, "Ni": 10.9, "Rh": 15.0}}, "structure": {"cell": {"a": 3.85, "c": 15.123}, "sites": [["W", "2a", 0, 0, 0], ["W", "4e", 0, 0, 0.2539], ["Ni", "2b", 0, 0, 0.5], ["Rh", "8g", 0, 0.5, 0.1206]], "relaxed_in": "r²SCAN", "starting_structure": "a calculated one from the Alexandria database"}, "ground_state": {"method": "r²SCAN", "program": "our DFT code", "energy_above_hull_meV_per_atom": 63, "magnetic_order": "none"}, "run_times": {"this_property": ["Our DFT code, r²SCAN single point with Bader charges (8 atoms, 800 k-points): 25 s on 4 vCPUs (Intel Xeon)."]}}